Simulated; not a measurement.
{"formula": "CsKCuAs", "space_group": "P2_1/m", "property": "orbital make-up of the electronic states", "method": {"name": "r²SCAN+rVV10, with Löwdin's projections of the states", "program": "our DFT code", "known_error": "In our tests on 61 crystals, our DFT code and VASP agreed within 0.05 eV on a centre and 1 point on a share nine times in ten, but another choice of orbitals often changes a share by 10 to 60% of itself, and typically moves a centre by 0.1 eV, or by 0.3 for an early metal's d and 0.7 for a metal's p."}, "notes": ["Our DFT code projects the states on free atoms' orbitals, made orthogonal by Löwdin's method, and our own script averages over energy, so counts and shares are approximate.", "A shell's centre is the mean energy of the middle 80% of its filled states, over all its element's atoms, and its marks are the means around their 10% and 90% points. Its count includes its share of the bonds, so a formally empty shell has one too.", "The shares of the highest filled and the lowest empty state are means over any states that are degenerate with them. Those within 0.3 eV can differ, since a flatter band nearby can outweigh that state.", "The empty d shell of Cs isn't projected on, so the other atoms' shares take in part of that weight.", "These states are calculated without spin–orbit coupling, which would split Cs 5p."], "caution": "Some of these results are doubtful; see the notes after them.", "values": {"filled_shells": {"Cs 5p": {"electrons_per_atom": 5.9, "centre_eV": -10.12, "lower_mark_eV": -10.7, "upper_mark_eV": -9.7}, "K 3p": {"electrons_per_atom": 6.0, "centre_eV": -15.11, "lower_mark_eV": -15.2, "upper_mark_eV": -15.0}, "Cu 3d": {"electrons_per_atom": 9.8, "centre_eV": -2.22, "lower_mark_eV": -3.1, "upper_mark_eV": -1.4}, "As 4s": {"electrons_per_atom": 1.7, "centre_eV": -10.0, "lower_mark_eV": -10.7, "upper_mark_eV": -7.7}, "As 4p": {"electrons_per_atom": 4.6, "centre_eV": -1.75, "lower_mark_eV": -3.6, "upper_mark_eV": -0.5}}, "shares_within_0.3_eV_of_the_valence_band_top_percent": {"As 4p": 65, "Cu 3d": 23, "the rest": 11}, "shares_within_0.3_eV_of_the_conduction_band_bottom_percent": {"As 4p": 7, "As 4s": 1, "Cu 3d": 1, "the rest": 91}, "shares_of_the_highest_filled_state_percent": {"As 4p": 70, "Cu 3d": 22, "the rest": 8}, "shares_of_the_lowest_empty_state_percent": {"As 4p": 6, "As 4s": 3, "the rest": 92}}, "structure": {"cell": {"a": 5.977, "b": 5.926, "c": 7.294, "beta": 111.47}, "sites": [["Cs", "2e", 0.4224, 0.25, 0.8257], ["K", "2e", 0.7745, 0.25, 0.5184], ["Cu", "2a", 0, 0, 0], ["As", "2e", 0.1582, 0.25, 0.2595]], "relaxed_in": "r²SCAN+rVV10", "starting_structure": "a calculated one from the Open Quantum Materials Database"}, "ground_state": {"method": "r²SCAN+rVV10", "program": "our DFT code", "energy_above_hull_meV_per_atom": 0, "magnetic_order": "none"}, "notes_on_the_results": {"notes": ["Energies are from the valence-band top, and states are counted down to −12 eV, or −17 for Cs 5p, K 3p, As 4s and As 4p. A shell may have gaps between its marks, so its centre is a mean and needn't be a level. Weight in a distant band can pull a mark far out, and the centre too.", "The highest energy at which Cs 5p holds most of the states is −9.60 eV, with no empty range between that and the next filled states. The highest energy at which K 3p holds most of the states is −15.00 eV, and the next band begins 4.10 eV above that.", "The rest of the states lies in shells that aren't named, such as most elements' outer s, or in no orbital, as between the atoms. At the conduction-band bottom it is so large that the named shells are a poor description. Most metals' empty p shells aren't projected on, so their neighbours' counts and shares take in part of that weight.", "The remaining notes are on the crystal's structure and ground state.", "At its size, the gap in r²SCAN+rVV10 is typically 20 to 40% too narrow, by our tests, and can be under half the real one."]}, "run_times": {"this_property": ["Our DFT code, r²SCAN+rVV10 single point with density of states (8 atoms, 100 k-points, 800-point k-mesh for the density of states): 35 s on 16 vCPUs (Intel Xeon)."]}}